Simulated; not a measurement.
{"formula": "BaSrAu", "space_group": "I4mm", "property": "optical response and colour of a metal", "method": {"name": "r²SCAN+rVV10", "program": "dft", "known_error": "In our tests on 21 metals, its reflectance near 633 nm missed the measured one by 4 percentage points in the median, but by 19 to 28 in copper, TiN and AuAl₂, and in an earlier test by 38 in VN."}, "notes": ["The spectrum is that of independent particles, without local fields or spin–orbit coupling. The free electrons' damping isn't calculated, but taken as 0.1 eV. The transitions between bands are smeared by 0.1 eV, and their lifetimes, which would smooth peaks and dips, are left out.", "A reflectance is a flat surface's at normal incidence, and the colour is that of its mirror reflection in daylight. They and ε are means over polarisations. The film is free-standing and has that mean ε, and the sunlight is AM1.5G. The sphere is far smaller than the wavelength, and a value for a range is a mean over photon energy.", "r²SCAN+rVV10 puts the filled d bands of Au too high, so any transitions from them begin too low, in a true metal by some tenths of an eV. Local fields would change ε most for light polarised perpendicular to its layers.", "The lowest plasmon is taken as the first energy at which ε₁ rises through zero with an ε₂ under 2, or under 5 if that zero is sharp. The strongest peak of energy loss can lie far higher."], "caution": "The crystal's structure or ground state is in some doubt; see the notes after the results.", "structure": {"cell": {"a": 3.936, "c": 14.611}, "sites": [["Ba", "2a", 0, 0, 0], ["Sr", "2a", 0, 0, 0.251], ["Au", "2a", 0, 0, 0.6335]], "relaxed_in": "r²SCAN+rVV10", "starting_structure": "a calculated one from the Alexandria database"}, "values": {"unscreened_plasma_energy_of_free_electrons_eV": 3.64, "least_unscreened_plasma_energy_over_polarisations_eV": 3.59, "polarisation_of_plasmon_and_onset": "none, as they are those of the mean ε", "lowest_plasmon_eV": 6.83, "interband_onset_eV": null, "reflectance_percent": {"450 nm": 40, "550 nm": 62, "633 nm": 64, "650 nm": 65}, "permittivity_at_633_nm": {"ε1": -8.3, "ε2": 9.8}, "interband_ε2": {"0.5 eV": 16, "0.75 eV": 21, "1 eV": 22, "1.25 eV": 24, "1.5 eV": 18, "2 eV": 9.1, "3 eV": 3.7, "5 eV": 4.0}, "plasmonic_quality_−ε1/ε2_at_633_nm": 0.84, "colour_CIELAB": {"L*": 82, "a*": 0, "b*": 18, "C*": 18}, "sunlight_absorbed_by_an_opaque_piece_percent": 43, "daylight_through_a_10_nm_film_percent": 51, "width_of_hyperbolic_range_eV": 0.0, "absorption_of_a_small_sphere_in_water_um2_per_um3": {"400 to 700 nm": 45, "700 to 1350 nm": 6.8}, "mean_interband_ε2_from_800_to_2500_nm": 21}, "ground_state": {"method": "r²SCAN+rVV10", "program": "dft", "energy_above_hull_meV_per_atom": 26, "magnetic_order": "none"}, "notes_on_the_results": {"notes": ["The free electrons' plasma energy is 3.64 eV (3.7 across c and 3.6 along c). The mean ε₁ first rises through zero at 1.04 eV, but with an ε₂ of 24 that is too damped to count as a plasmon. The lowest zero that is sharp, or has little loss, is the plasmon at 6.83 eV. By axis, the lowest plasmons are: none under 8 eV (a zero at 3.40 eV is too damped) across c and 6.79 eV (a zero at 0.80 eV is too damped) along c.", "Up to 8 eV, the mean ε₂ of the transitions between bands has local peaks of 24 at 1.2 eV, 4.8 at 4.8 eV and 2.9 at 7.2 eV. It is already over 1 at 0.3 eV, the lowest energy that is looked at, so no onset is given. A clear window, in which it stays under 1 just above the plasmon, is looked for only where the plasmon lies under 5 eV.", "Between 0.5 and 5 eV, a small sphere of it in water absorbs with its most prominent peak at 3.03 eV, where its cross-section for each volume is 74 μm² per μm³ and ε is −2.2 + 3.0i for the polarisation that absorbs most. The sphere's plasmon needs ε₁ near −3.5 and a small ε₂.", "From 5.50 eV to 5.94 eV, ε₁ is negative for one polarisation and positive for another, and that is the widest of several such stretches. But to count as hyperbolic it has to be larger in size than ε₂ in both, and no such range is 0.05 eV wide. Within that stretch it comes nearest at 5.69 eV, where ε is 0.52 + 3.0i across c and −0.63 + 3.7i along c.", "The remaining notes are on the crystal's structure and ground state.", "Another structure of this formula, one built by analogy with a form of SrCaAu, in space group Pbca, lies 15 meV per atom below the crystal."]}, "run_times": {"this_property": ["r²SCAN+rVV10 single point with independent-particle optics (3 atoms, 512 k-points, 62 bands, k·p interpolation between the k-points): 62 s on 4 vCPUs (Intel Xeon)."]}}